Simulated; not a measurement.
{"reaction": "[MnF₃(H₂O)₃] + F⁻ ⇌ [MnF₄(H₂O)₂]⁻ + H₂O", "what": "Binding of F⁻, to give Mn(III) with 4 × fluoride, at a net charge of −1", "ligand": {"name": "fluoride", "as_a_neutral_molecule": "HF", "SMILES_without_its_movable_protons,_and_with_its_donors_numbered": "[F-:1]"}, "about": "An equilibrium in water at 25 °C and infinite dilution, of the sort that decides what wet etches, cleans and polishes dissolve and keep in solution. A complex here has one central atom, and is given in its lowest form found, with whatever number of bound waters that has. Ions and ligands are crossed to fill series, so many of these species would really precipitate, polymerise or react further, or form too slowly to be seen, and none of that is considered.", "series": ["Binding of F⁻, to give M(III) with 4 × fluoride, at a net charge of −1", "Binding of L, with a charge of −1, to give Mn(III) with 4 × L, at a net charge of −1", "Binding of F⁻, to give Mn(III) with n × fluoride, at a net charge of +3 − n"], "method": {"solvent": "There are two models of the water, both inside a continuum. The fuller one gives each solute 12 explicit outer waters, beyond any that are bound to its centre. The other has no outer waters. The continuum has no hydrogen bonds, and hydrates small or highly charged ions too weakly, so without outer waters a reaction that neutralises charge is often too favourable by many powers of ten.", "structures": "The learned potential OrbMol-v2, with a cheap continuum and corrections from DFT, searched the number of bound waters, the donors, the protons' places, the shape and the conformation. The lowest forms were then relaxed in B3LYP-D4 by PySCF, in C-PCM water with SMD's radii, with def2-SVP on H to F, def2-TZVP on heavier atoms (less the main groups' f functions), and diffuse functions on N, chalcogens and halogens. They were ranked by their free energy in ωB97M-V, the main method, less 8 kJ/mol for each bound water, which is our estimate of its gain from outer waters. The lowest was given outer waters, as were any close second and any likely form with one or two more bound waters, which may last only among outer ones. The lowest of those was then taken, by that method and the potential's vibrations, or by DFT's own where those were in doubt. It's used in every method. The model with no outer waters uses the form from which that cluster was begun, which needn't be its own lowest. Except under its clusters, a species is described below as it is with no outer waters.", "outer_waters": "The learned potential searched about 250 arrangements of the outer waters on that form, and B3LYP-D4 relaxed the whole of the likeliest cluster in which the solute keeps its protons and ligands. Its vibrations are from one-sided differences of DFT's forces, less the potential's estimate of their anharmonic error. A solute X has the chemical potential of X(H₂O)₁₂, less that of (H₂O)₁₂ at a twelfth of the liquid's concentration. One minimum so stands for the liquid's many arrangements. Bound waters may come off as it relaxes, which leaves more than 12 outer ones, and those further ones are subtracted at water's own chemical potential. The solute's conformation isn't searched again among the waters, so it may keep an inner hydrogen bond that they would really open. A free ligand, or an ion with only water's ligands, usually has the mean of two or three independent searches. Any CCSD(T) value with outer waters is ωB97M-V's, plus what CCSD(T) changes in the reaction without them, in which each proton is for this counted as H₃O⁺ less H₂O. There is none if a species has another form among the waters.", "free_energies": "All methods share the terms for nuclear motion: a rigid rotor with B3LYP-D4's unscaled harmonic vibrations, from differences of its forces, with Grimme's free-rotor entropy for modes under about 100 cm⁻¹. Small imaginary wavenumbers, which waters' nearly free turns often give, count as real. The terms include the spin's multiplicity and the symmetry number, which for a complex and its clusters is that of its donors on the nearest ideal polyhedron, halved if it's chiral and its ligand isn't. A linear complex has the whole molecule's, if that is larger. Other forms, conformers and orbital degeneracy aren't counted. Solutes are at 1 mol/L, and water is the pure liquid.", "stand_ins": "So it searched again, with a closed-shell element standing in for the centre, for the forms of [MnF₃(H₂O)₃], and for the forms and outer waters of [MnF₄(H₂O)₂]⁻. DFT relaxed both results with the real element, and the second was taken if it was clearly lower or a new form.", "energies": "Final energies are single points by PySCF, in the def2-TZVPD basis with density fitting, in SMD's continuum of water at 25 °C, with SMD18's radii for Br and I and at least 2 Å for each metal. Elements past Kr have def2's scalar-relativistic core potentials, and there is no other relativity, no spin–orbit coupling and no counterpoise correction. The second continuum is C-PCM, with 1.2 times the van der Waals radii (1.32 Å for H, and at least 2.4 Å for metals) and no surface tensions. The values in a vacuum are on the same structures. There most ions with two or more negative charges don't bind their last electrons, which only the basis holds in. Open shells are unrestricted. Several fillings of the centre's open shell were tried where its levels lie close.", "water": "With outer waters, a water molecule's chemical potential is the step from (H₂O)₁₂ to (H₂O)₁₃, by the means of about 16 searches of each. Without them, it's that of one molecule in the continuum, at 55.34 mol/L.", "properties": "Charges, spins and Wiberg's bond orders are of ωB97M-V's orbitals in SMD, in intrinsic atomic orbitals that are built on the free atoms' Hartree–Fock orbitals. The frontier levels are that calculation's too, where the lowest empty one is often a diffuse state, and the dipole is about the centre of mass.", "tests": "Of 464 species that were searched again with twice the starts, 13 came out over 14 kJ/mol lower with outer waters, which is 2.5 powers of ten in a constant, and 13 as much higher. The largest fall was 25 kJ/mol. Of 925 searches of outer waters on ions that had several, 1 ended over 25 kJ/mol above their middle one, or the lower of two. Such a stray is left out, but wouldn't be noticed in a complex with a ligand, which nearly always has only one. In 189 reactions with no outer waters, ωB97M-V/def2-QZVPPD was 2.9 kJ/mol from the main method on average (4.2% of their free energies' mean size). In 189 reactions with no outer waters, ωB97M-V by Psi4 was 0.9 kJ/mol from the main method on average (1.3% of their free energies' mean size).", "runs": "The runs below include those on rival forms, whose warnings needn't apply to the forms that are used."}, "results": [{"model": "with 12 outer waters", "equation": "[MnF₃(H₂O)₃] + F⁻ ⇌ [MnF₄(H₂O)₂]⁻ + H₂O", "known_error": "Against 553 binding constants that were measured, or follow from measured constants, ωB97M-V's values with 12 outer waters were 2.5 powers of ten off on average (50% of their mean size), with a mean error of +1.8. The other methods' average misses were: PBE0-D3(BJ) 3.3, r²SCAN-D4 2.9, CCSD(T) 2.5 (on 131). Between like-charged cases that differ only in the ion or the ligand, the 2741 changes were off by 67% of their measured mean size, and 92% of the 1754 of a power of ten or more had the right sign. Within one oxidation state, the 2708 changes were off by 67% of their measured mean size, and 92% of the 1736 of a power of ten or more had the right sign. The check of ωB97M-V, whose marks were 2 powers of ten, 50% and 85%, was missed. For the 270 with a ligand that we class, like this one, as binding by one donor, the mean error was +0.3, with a standard deviation of 1.9. For the 16 with this case's charges, the mean error was −0.1, with a standard deviation of 2.0. For the 4 with this ion, the mean error was −0.1. For the 44 with this ligand, the mean error was +0.1, with a standard deviation of 1.5.", "scatter": "Independent searches of one solute's outer waters scatter by about 6 kJ/mol, which here is a standard deviation of about 1.5 in the value.", "log₁₀ K of binding": {"ωB97M-V": 2.6, "PBE0-D3(BJ)": 1.5, "r²SCAN-D4": 2.3}, "agreement": "The 3 methods agree in sign, and span 1.1, or 42% of ωB97M-V's value. They share the structures and the model of the water, whose errors aren't in that spread."}, {"model": "with no outer waters", "equation": "[MnF₃(H₂O)₃] + F⁻ ⇌ [MnF₄(H₂O)₂]⁻ + H₂O", "known_error": "Against 553 binding constants that were measured, or follow from measured constants, ωB97M-V's values with no outer waters were 9.3 powers of ten off on average (185% of their mean size), with a mean error of +9.3. The other methods' average misses were: PBE0-D3(BJ) 10.0, r²SCAN-D4 10.1, LC-ωPBE-D3(BJ) 10.4, CCSD(T) 9.1 (on 188). Between like-charged cases that differ only in the ion or the ligand, the 2741 changes were off by 121% of their measured mean size, and 93% of the 1754 of a power of ten or more had the right sign. Within one oxidation state, the 2708 changes were off by 120% of their measured mean size, and 93% of the 1736 of a power of ten or more had the right sign. The check of ωB97M-V, whose marks were 2 powers of ten, 50% and 85%, was missed. For the 270 with a ligand that we class, like this one, as binding by one donor, the mean error was +6.9, with a standard deviation of 5.1. For the 16 with this case's charges, the mean error was +8.7, with a standard deviation of 4.2. For the 4 with this ion, the mean error was +18.1. For the 44 with this ligand, the mean error was +14.4, with a standard deviation of 3.7.", "log₁₀ K of binding": {"ωB97M-V": 15.0, "PBE0-D3(BJ)": 15.0, "r²SCAN-D4": 16.0, "LC-ωPBE-D3(BJ)": 14.5}, "agreement": "The 4 methods agree in sign, and span 1.5, or 10% of ωB97M-V's value. They share the structures and the model of the water, whose errors aren't in that spread.", "in_another_continuum": {"ωB97M-V in C-PCM": 15.4}}], "free_energy's_parts_kJ_per_mol": {"ωB97M-V energy in a vacuum": -245.9, "ωB97M-V SMD solvation": 160.2, "B3LYP-D4 nuclear motion, with spin and symmetry": -0.3, "total with no outer waters": -85.9, "ωB97M-V change to the model with outer waters": 70.9, "total with 12 outer waters": -15.0}, "species": [{"species": "[MnF₃(H₂O)₃]", "spin": "quintet", "spins_tried": ["quintet"], "ωB97M-V_⟨S²⟩": 6.025, "coordination_number": 6, "shape": "octahedral", "opposite_each_other": ["F and F", "F and H₂O", "H₂O and H₂O"], "bonds_to_the_centre": [{"donor": "F", "B3LYP-D4_lengths_Å": [1.825, 1.826, 1.838], "ωB97M-V_bond_orders": [0.48, 0.48, 0.49]}, {"donor": "H₂O", "B3LYP-D4_lengths_Å": [2.062, 2.285, 2.286], "ωB97M-V_bond_orders": [0.24, 0.14, 0.14]}], "ωB97M-V_charges_e": {"Mn": 1.76, "F, on average": -0.69, "H₂O, on average": 0.1}, "ωB97M-V_spin_on_the_centre": 3.79, "most_positive_proton": {"on": "O", "ωB97M-V_charge_e": 0.443, "B3LYP-D4_bond_length_Å": 0.973}, "ωB97M-V_levels_eV": {"highest filled": -10.602, "lowest empty": -0.588}, "ωB97M-V_dipole_D": 12.87, "ωB97M-V_SMD_solvation_energy_kJ_per_mol": -173.0, "B3LYP-D4_zero_point_energy_kJ_per_mol": 206.1, "symmetry_number": 2, "searched": {"relaxations by the learned potential": 352, "constitutions ranked by DFT": 13, "forms that DFT began to relax": 17}, "other_forms": [{"form": "[MnF₃(H₂O)₂]", "spin": "quintet", "shape": "square pyramidal", "donors": {"F": 3, "H₂O": 2}, "free_energy_above_it_with_no_outer_waters_kJ_per_mol": {"ωB97M-V": 11.4, "PBE0-D3(BJ)": 5.3, "r²SCAN-D4": 9.3, "LC-ωPBE-D3(BJ)": 4.0}}], "its_clusters_with_outer_waters": [{"hydrogen_bonds_given_to_the_outer_waters": 5, "hydrogen_bonds_taken_from_them": 5, "ωB97M-V_charge_on_them_e": 0.15, "B3LYP-D4_bonds_to_the_centre_Å": {"F": [1.837, 1.857, 1.864], "H₂O": [1.983, 2.254, 2.306]}, "ωB97M-V_chemical_potential_less_that_with_no_outer_waters_kJ_per_mol": -16.9}]}, {"species": "F⁻", "spin": "singlet", "ωB97M-V_most_negative_donor's_charge_e": -1.0, "ωB97M-V_levels_eV": {"highest filled": -10.196, "lowest empty": 3.901}, "ωB97M-V_dipole_D": 0.0, "ωB97M-V_SMD_solvation_energy_kJ_per_mol": -358.7, "B3LYP-D4_zero_point_energy_kJ_per_mol": 0.0, "symmetry_number": 1, "its_clusters_with_outer_waters": [{"hydrogen_bonds_given_to_the_outer_waters": 0, "hydrogen_bonds_taken_from_them": 5, "ωB97M-V_charge_on_them_e": -0.36, "ωB97M-V_chemical_potential_less_that_with_no_outer_waters_kJ_per_mol": -73.5}, {"hydrogen_bonds_given_to_the_outer_waters": 0, "hydrogen_bonds_taken_from_them": 4, "ωB97M-V_charge_on_them_e": -0.35, "ωB97M-V_chemical_potential_less_that_with_no_outer_waters_kJ_per_mol": -68.4}, {"hydrogen_bonds_given_to_the_outer_waters": 0, "hydrogen_bonds_taken_from_them": 4, "ωB97M-V_charge_on_them_e": -0.33, "ωB97M-V_chemical_potential_less_that_with_no_outer_waters_kJ_per_mol": -70.5}]}, {"species": "[MnF₄(H₂O)₂]⁻", "spin": "quintet", "spins_tried": ["quintet"], "ωB97M-V_⟨S²⟩": 6.025, "coordination_number": 6, "shape": "octahedral", "opposite_each_other": ["F and F", "F and F", "H₂O and H₂O"], "bonds_to_the_centre": [{"donor": "F", "B3LYP-D4_lengths_Å": [1.856, 1.857, 1.857, 1.857], "ωB97M-V_bond_orders": [0.43, 0.43, 0.43, 0.43]}, {"donor": "H₂O", "B3LYP-D4_lengths_Å": [2.349, 2.35], "ωB97M-V_bond_orders": [0.12, 0.12]}], "ωB97M-V_charges_e": {"Mn": 1.76, "F, on average": -0.72, "H₂O, on average": 0.06}, "ωB97M-V_spin_on_the_centre": 3.8, "most_positive_proton": {"on": "O", "ωB97M-V_charge_e": 0.424, "B3LYP-D4_bond_length_Å": 0.971}, "ωB97M-V_levels_eV": {"highest filled": -10.267, "lowest empty": 0.084}, "ωB97M-V_dipole_D": 2.1, "ωB97M-V_SMD_solvation_energy_kJ_per_mol": -340.7, "B3LYP-D4_zero_point_energy_kJ_per_mol": 144.2, "symmetry_number": 8, "searched": {"relaxations by the learned potential": 352, "constitutions ranked by DFT": 10, "forms that DFT began to relax": 14}, "other_forms": [{"form": "[MnF₄(H₂O)]⁻", "spin": "quintet", "shape": "square pyramidal", "donors": {"F": 4, "H₂O": 1}, "free_energy_above_it_with_no_outer_waters_kJ_per_mol": {"ωB97M-V": 5.7, "PBE0-D3(BJ)": -0.5, "r²SCAN-D4": 3.5, "LC-ωPBE-D3(BJ)": -1.5}}], "B3LYP-D4_harmonic_wavenumbers_cm⁻¹": "27i 57 94 95 126 142 154 203 213 228 257 259 279 362 373 397 450 453 516 542 544 1574 1579 3759 3760 3834 3835", "B3LYP-D4_atoms_Å": "Mn 0.000 0.000 0.000; F 0.947 -1.475 0.612; F -1.084 -1.116 -1.013; F -0.919 1.478 -0.650; F 1.052 1.113 1.049; O 1.517 0.158 -1.786; O -1.488 -0.195 1.809; H 2.436 0.025 -1.506; H 1.510 1.034 -2.204; H -1.930 0.646 2.013; H -2.213 -0.813 1.623", "its_clusters_with_outer_waters": [{"hydrogen_bonds_given_to_the_outer_waters": 4, "hydrogen_bonds_taken_from_them": 7, "ωB97M-V_charge_on_them_e": -0.11, "B3LYP-D4_bonds_to_the_centre_Å": {"F": [1.853, 1.856, 1.877, 1.895], "H₂O": [2.259, 2.266]}, "ωB97M-V_chemical_potential_less_that_with_no_outer_waters_kJ_per_mol": -25.9}], "the_first_cluster's_B3LYP-D4_atoms_Å": "Mn 0.000 0.000 0.000; F 0.949 -1.316 0.896; F -0.446 -1.215 -1.330; F -0.917 1.333 -0.953; F 0.376 1.254 1.370; O 1.904 0.641 -1.032; O -1.828 -0.543 1.223; H 2.689 0.337 -0.511; H 1.987 1.628 -1.031; H -2.424 0.224 1.424; H -2.413 -1.271 0.891; O -3.625 1.384 -0.941; H -2.647 1.457 -0.964; H -3.821 1.373 0.014; O 2.167 3.377 -0.921; H 1.235 3.697 -0.818; H 2.590 3.563 -0.069; O 4.021 -0.030 0.597; H 3.681 0.479 1.372; H 4.839 0.419 0.338; O -0.502 3.996 -0.750; H -0.707 3.058 -0.951; H -0.737 4.054 0.200; O -1.205 3.345 1.893; H -0.574 2.596 1.783; H -0.964 3.770 2.730; O -3.125 0.700 4.594; H -2.794 1.409 5.165; H -2.350 0.101 4.448; O -3.402 -2.549 0.251; H -3.427 -2.140 -0.652; H -4.313 -2.497 0.579; O -3.370 1.586 1.972; H -3.393 1.309 2.920; H -2.688 2.296 1.950; O 2.720 1.280 2.643; H 1.858 1.390 2.178; H 2.969 2.161 2.959; O -3.091 -1.160 -2.076; H -3.394 -0.294 -1.724; H -2.122 -1.152 -1.916; O -1.193 -1.096 3.865; H -1.387 -0.971 2.907; H -0.211 -1.056 3.911; O 1.598 -1.185 3.521; H 2.059 -0.324 3.530; H 1.395 -1.307 2.567"}], "run_times": ["a search by a learned potential (OrbMol-v2, with a cheap continuum), with single points and forces by B3LYP-D4 in C-PCM water in PySCF, 2 runs (11 to 13 atoms): 116 to 198 s each on 8 vCPUs (AMD EPYC, Intel Xeon).", "relaxation of the likeliest forms by B3LYP-D4 in C-PCM water, in PySCF, 4 runs (11 to 13 atoms): 288 to 517 s each on 8 vCPUs (AMD EPYC, Intel Xeon).", "a search by a learned potential (OrbMol-v2, with a cheap continuum and a closed-shell stand-in for the centre), with single points and forces by B3LYP-D4 in C-PCM water in PySCF, 2 runs (11 to 13 atoms): 106 to 220 s each on 8 vCPUs (AMD EPYC).", "a search by a learned potential (OrbMol-v2, with a cheap continuum), with single points by B3LYP-D4 in C-PCM water in PySCF (3 atoms): 18 s on 8 vCPUs (AMD EPYC).", "relaxation of the likeliest forms by B3LYP-D4 in C-PCM water, in PySCF (3 atoms): 17 s on 4 vCPUs (AMD EPYC).", "vibrations by B3LYP-D4 in C-PCM water, in PySCF, 3 runs (3 to 10 atoms): 5 to 294 s each on 4 vCPUs (AMD EPYC).", "def2-TZVPD single points in PySCF, in four functionals in SMD water, and in ωB97M-V also in C-PCM and a vacuum, 12 runs (1 to 13 atoms): 8 to 445 s each on 4 vCPUs (AMD EPYC, Intel Xeon).", "vibrations by B3LYP-D4 in C-PCM water, in PySCF, 2 runs (11 to 13 atoms): 115 to 184 s each on 16 vCPUs (Intel Xeon).", "a search of outer waters by a learned potential (OrbMol-v2, with a cheap continuum), 5 runs (37 to 49 atoms): 409 to 1,065 s each on 32 vCPUs (AMD EPYC).", "relaxation with outer waters by B3LYP-D4 in C-PCM water, in PySCF, 6 runs (37 to 49 atoms): 219 to 1,941 s each on 16 vCPUs (AMD EPYC, Intel Xeon).", "vibrations with outer waters by B3LYP-D4 in C-PCM water, in PySCF, 8 runs (37 to 49 atoms): 590 to 2,262 s each on 32 vCPUs (AMD EPYC, Intel Xeon).", "def2-TZVPD single points in PySCF, in three functionals in SMD water, 2 runs (47 to 49 atoms): 1,047 to 1,298 s each on 16 vCPUs (AMD EPYC).", "single point by B3LYP-D4 in C-PCM water, in PySCF (1 atoms): 10 s on 4 vCPUs (AMD EPYC).", "def2-TZVPD single points in PySCF, in three functionals in SMD water, 3 runs (37 atoms): 510 to 528 s each on 8 vCPUs (AMD EPYC).", "a search of outer waters by a learned potential (OrbMol-v2, with a cheap continuum), with a closed-shell stand-in for the centre (47 atoms): 962 s on 32 vCPUs (AMD EPYC)."]}